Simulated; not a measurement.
{"formula": "Zr2IrSi2", "space_group": "C2/m", "property": "plasma frequency and Fermi velocity", "method": {"name": "r²SCAN", "program": "The DFT code and BoltzTraP2 26.3.1", "known_error": "In our tests on 28 metals, its plasma frequencies missed the measured ones by 13% in the median and were mostly too high, most of all in the magnets Fe and FeSn, at 1.7 and 2.6 times the measured."}, "notes": ["BoltzTraP2 interpolated the bands from 348 irreducible k-points. The sums over the Fermi surface are at 300 K, without spin–orbit coupling. The plasma frequency is Drude's, unscreened. All electrons are taken to have one mean free path λ, which isn't calculated. Correlations that make electrons heavier are left out."], "values": {"plasma_frequency_eV": 2.74, "rms_fermi_velocity_1e5_m_per_s": 3.42, "resistivity_times_mean_free_path_1e-16_ohm_m2": 24.5, "lowest_plasma_frequency_eV": 2.29, "highest_plasma_frequency_eV": 3.26, "resistivity_times_mean_free_path_along_best_axis_1e-16_ohm_m2": 18.2, "resistivity_times_mean_free_path_along_worst_axis_1e-16_ohm_m2": 33.1}, "structure": {"cell": {"a": 10.171, "b": 3.982, "c": 9.515, "beta": 118.63}, "sites": [["Zr", "4i", 0.0097, 0, 0.182], ["Zr", "4i", 0.1847, 0, 0.6019], ["Ir", "4i", 0.2775, 0, 0.1302], ["Si", "4i", 0.3655, 0, 0.9315], ["Si", "4i", 0.4812, 0, 0.6198]], "relaxed_in": "r²SCAN", "starting_structure": "a calculated one from the Alexandria database"}, "ground_state": {"method": "r²SCAN", "program": "dft", "energy_above_hull_meV_per_atom": 38, "magnetic_order": "none"}, "notes_on_the_results": {"notes": ["The plasma frequency is 3.26 eV at 3° from a, 2.57 along b and 2.29 at 3° from the normal to the ab plane, with a root mean square of 2.74. On their own k-mesh, these sums have 0.41 states per eV and atom at the Fermi level.", "The resistivity times λ is 18.2 × 10⁻¹⁶ Ω m² at 3° from a, 27.1 along b and 33.1 at 3° from the normal to the ab plane, with a harmonic mean of 24.5.", "The remaining notes are on the crystal's structure and ground state.", "Another structure of this formula, one from Alexandria in space group P4/mbm, lies 25 meV per atom below the crystal."]}, "run_times": {"this_property": ["r²SCAN single point with band energies, 3 runs (10 atoms, 288 k-points): from 16 s (bands at 134 k-points) to 22 s (bands at 320 k-points) on 16 vCPUs (Intel Xeon), summing to 56 s.", "BoltzTraP2, band interpolation and Boltzmann transport, 2 runs (10 atoms, 5 bands): 2 s (134 irreducible k-points) and 3 s (348 irreducible k-points) on 4 vCPUs (AMD EPYC).", "Together these used 15 vCPU-minutes."]}}